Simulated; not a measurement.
{"formula": "PbTe", "space_group": "Fm-3m", "property": "the elastic constants, and the bulk, shear and Young's moduli", "method": {"name": "small strains, starting from the crystal as relaxed in vdW-DF-cx", "program": "VASP 6.6.1", "run_in": "vdW-DF-cx", "as_run": ["VASP strained the relaxed crystal, in vdW-DF-cx."], "in_general": "The cell is strained slightly along each independent direction, its atoms are relaxed, and the elastic constants are read from the stresses, in the ground state's own method and magnetic order. The moduli are Hill's means for a dense polycrystal at 0 K. They say how a perfect crystal gives at first, and nothing of when it yields or breaks. Our DFT code, VASP or ABINIT gives the forces and stresses, and our own scripts fit the constants to them. Outside our DFT code they also relax the atoms, and they correct VASP's stress for its cutoff."}, "notes": ["VASP strained the relaxed crystal, in vdW-DF-cx."], "caution": "Some of these results are doubtful; see the notes after them.", "structure": {"cell": {"a": 6.465}, "sites": [["Pb", "4a", 0, 0, 0], ["Te", "4b", 0.5, 0.5, 0.5]], "relaxed_in": "vdW-DF-cx", "starting_structure": "a measured one from the Crystallography Open Database"}, "values": {"bulk_modulus_in_GPa": 44, "shear_modulus_in_GPa": 27, "Young's_modulus_in_GPa": 66}, "notes_on_the_results": {"notes": ["Elastic constants in GPa (atoms relaxed under strains of about 1%): C₁₁ = 126, C₁₂ = 3.1, C₄₄ = 13.9.", "A polycrystal, by Hill's mean: bulk modulus 44.1 GPa, shear modulus 26.5 GPa, Young's modulus 66.3 GPa, Poisson's ratio 0.25. The crystal is so anisotropic that the mean is only a rough guide, since Reuss's and Voigt's bounds put the shear modulus between 20.1 and 32.9 GPa."]}, "run_times": {"this_calculation": ["The learned potential PET-OMat, finite-difference Hessian to precondition DFT's relaxation, 2 runs (2 atoms): 1 s each on 4 vCPUs (Intel Xeon).", "VASP, vdW-DF-cx relaxation in a fixed cell for the elastic constants, 2 runs (2 atoms, 9×9×9 k-mesh, 1 step): 37 to 42 s each on 16 vCPUs (AMD EPYC).", "Together these used 21 vCPU-minutes."]}}